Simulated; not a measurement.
{"formula": "Mg3ZnO4", "space_group": "Cm", "property": "relaxed structure and formation energy", "method": {"name": "r²SCAN", "program": "dft", "known_error": "On oxides and halides in our tests, it missed measured formation enthalpies by 0.07 eV per atom and volumes by 1% on average. Its competing phases and elements may have used one too. Put on one zero, their energies agreed within 0.13 meV per atom in nine of ten, but about one magnetic run in fifty ended in another state."}, "notes": ["A learned potential took the relaxation's first steps, and DFT finished it. No distortion of lower symmetry was looked for, except any that an order of spins or orbitals brings, so the crystal may be unstable against one.", "The hull is built from a list of measured and predicted phases of these elements, in the same method. Most of those were relaxed by a learned potential and then loosely by DFT, which in a few left the potential's cell as it was.", "A label such as Mg1 counts that element's sites, in the structure's order.", "The formation energy is relative to hcp Mg, hcp Zn and O₂ molecules.", "The gap in r²SCAN is typically 20 to 30% too narrow, by our tests."], "structure": {"cell": {"a": 11.656, "b": 3.274, "c": 5.655, "beta": 119}, "sites": [["Mg", "2a", 0, 0, 0], ["Mg", "2a", 0.2488, 0, 0.915], ["Mg", "2a", 0.498, 0, 0.5028], ["Zn", "2a", 0.7461, 0, 0.4172], ["O", "2a", 0.0554, 0, 0.723], ["O", "2a", 0.3032, 0, 0.3046], ["O", "2a", 0.5503, 0, 0.2197], ["O", "2a", 0.8053, 0, 0.8086]], "relaxed_in": "r²SCAN", "before_relaxation": {"source": "an ordered model of a disordered alloy, made by putting other elements into a structure from the Materials Project or the Crystallography Open Database and relaxing it with the learned potential PET-OMat", "space_group": "Cm", "cell": {"a": 11.84, "b": 3.308, "c": 5.715, "beta": 118.83}, "sites": [["Mg", "2a", 0, 0, 0], ["Mg", "2a", 0.2486, 0, 0.9147], ["Mg", "2a", 0.4982, 0, 0.5033], ["Zn", "2a", 0.746, 0, 0.4175], ["O", "2a", 0.0564, 0, 0.7243], ["O", "2a", 0.3048, 0, 0.3052], ["O", "2a", 0.5509, 0, 0.2205], ["O", "2a", 0.8066, 0, 0.811]]}}, "values": {"formation_energy_eV_per_atom": -2.557, "energy_above_hull_meV_per_atom": 82, "cohesive_energy_eV_per_atom": 4.8, "band_gap_eV": 3.21, "gap_is_direct": true, "least_direct_gap_eV": 3.21, "density_g_per_cm3": 3.56, "volume_Å3_per_atom": 11.8, "magnetic_order": "none", "dimensions_of_bonding": 3, "is_polar": true, "nearest_neighbours_Å": {"Mg–O": 1.96, "Zn–O": 1.97}, "neighbours": {"Mg1, Mg2 and Mg3": "4 O at 1.96 to 1.99 Å [MgO₄ tetrahedron, angles 105 to 113°]", "Zn": "4 O (1 at 1.97, 2 at 1.99 and 1 at 2.00 Å) [ZnO₄ tetrahedron]", "O1": "4 Mg (1 at 1.96 and 3 at 1.97 Å)", "O2": "2 Mg at 1.97 and 1.99 Å and 2 Zn at 1.99 Å", "O3 and O4": "3 Mg at 1.96 to 1.98 Å and 1 Zn at 1.97 to 2.00 Å"}, "shortest_distances_of_other_pairs_Å": {"Mg–Zn": 3.15, "Mg–Mg": 3.16, "Zn–Zn": 3.27}, "lowest_mixture_of_other_formulas": [{"formula": "MgO", "space_group": "Fm-3m", "share_of_atoms": 0.75, "formation_energy_eV_per_atom": -2.973, "structure_is_from": "the Materials Project"}, {"formula": "ZnO", "space_group": "P6_3mc", "share_of_atoms": 0.25, "formation_energy_eV_per_atom": -1.636, "structure_is_from": "the Materials Project"}], "energy_above_that_mixture_meV_per_atom": 82}, "notes_on_the_results": {"notes": ["Through their 4 O, Mg1 and Mg3 each share corners with 9 Mg (Mg–O–Mg 107 to 114°) and 3 Zn. Through its 4 O, Mg2 shares corners with 8 Mg (Mg–O–Mg 107 to 113°) and 4 Zn. Through its 4 O, Zn shares corners with 10 Mg and 2 Zn (Zn–O–Zn 111°).", "Another structure of this formula, one from the Materials Project in space group Pm-3m, lies 60 meV per atom below the crystal. That structure has a formation energy of −2.616 eV per atom and 9.4 Å³ per atom, and is listed with 8 atoms in its primitive cell. On its own mesh of k-points, that structure's gap is 3.0 eV in r²SCAN.", "No moments survive from a start with parallel spins.", "The band gap is direct, at Γ."]}, "run_times": {"relaxation_and_ground_state": ["The learned potential PET-MAD, first guess at the structure, which DFT may not use (8 atoms): 11 s on 4 vCPUs (AMD EPYC).", "r²SCAN single point, 2 runs (8 atoms): 10 s (384 k-points) and 13 s (96 k-points, spin-polarised) on 4 vCPUs.", "r²SCAN relaxation (8 atoms, 96 k-points, 5 steps): 7 s on 4 vCPUs (AMD EPYC 9R45).", "r²SCAN single point with band energies, 2 runs (8 atoms, 96 k-points): 7 s (bands at 5 k-points) and 34 s (bands at 146 k-points) on 4 vCPUs (Intel Xeon).", "Together these used 5.5 vCPU-minutes."]}}